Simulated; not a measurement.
{"formula": "Na2Ti3O7", "space_group": "P2_1/m", "property": "an insulator's optical gap, which is its quasiparticle gap less the exciton's binding", "method": {"name": "G₀W₀ with the Bethe–Salpeter equation, starting from the crystal as relaxed in r²SCAN", "program": "dft", "as_run": ["Optical gap by G₀W₀ and the Bethe–Salpeter equation, in the DFT code, from r²SCAN's states on its structure from r²SCAN. Spin–orbit coupling, phonons and the ions' screening are left out."], "by_quantity": ["optical gap: G₀W₀ and the Bethe–Salpeter equation, for the lowest exciton, which may be dark or indirect"], "in_general": "The lowest singlet exciton's binding energy is taken off G₀W₀'s gap from r²SCAN. Spin–orbit coupling, phonons and the ions' screening are left out. The result missed 45 measured optical gaps above 3 eV by 0.4 eV on average, against HSE06's 0.8. It averaged 0.3 eV too low above 5 eV. Those tests extrapolated the basis, where this calculation takes the DFT code's correction for it, and their errors needn't hold where compact d or f levels form a band edge. The DFT code calculates the quasiparticle levels and solves the equation. Our own scripts extrapolate both in k-points, apply the DFT code's correction for the incomplete basis, subtract the binding from the gap, and use the Wannier–Mott formula for an exciton that is too wide.", "caveats": ["No parameter was fitted to measurement, but r²SCAN is G₀W₀'s usual start here because it came nearest to measured gaps in tests, which may have included this crystal."]}, "notes": ["Optical gap by G₀W₀ and the Bethe–Salpeter equation, in the DFT code, from r²SCAN's states on its structure from r²SCAN. Spin–orbit coupling, phonons and the ions' screening are left out."], "caution": "Some of these results are doubtful; see the notes after them.", "structure": {"cell": {"a": 8.551, "b": 3.784, "c": 9.137, "beta": 101.72}, "sites": [["Na", "2e", -0.0015, 0.25, 0.1585], ["Na", "2e", 0.1811, 0.25, 0.5854], ["Ti", "2e", 0.5313, 0.25, 0.2802], ["Ti", "2e", 0.6473, 0.25, 0.985], ["Ti", "2e", 0.7496, 0.25, 0.6763], ["O", "2e", 0.3034, 0.25, 0.3171], ["O", "2e", 0.415, 0.25, 0.0436], ["O", "2e", 0.5153, 0.25, 0.7535], ["O", "2e", 0.6497, 0.25, 0.4626], ["O", "2e", 0.7189, 0.25, 0.1876], ["O", "2e", 0.8255, 0.25, 0.9087], ["O", "2e", 0.9445, 0.25, 0.6532]], "relaxed_in": "r²SCAN", "starting_structure": "a measured one from the Crystallography Open Database"}, "values": {"optical_gap_by_G₀W₀_and_the_Bethe–Salpeter_equation_in_eV": 3.93, "energy_of_the_lowest_direct_exciton_by_G₀W₀_and_the_Bethe–Salpeter_equation_in_eV": 3.95, "excess_of_the_least_direct_gap_over_the_band_gap_by_G₀W₀_before_the_exciton_in_eV": 0.03, "binding_energy_of_the_exciton_that_the_optical_gap_counts_in_eV": 1.16, "band_gap_by_G₀W₀_before_the_exciton_in_eV": 5.09, "is_found_to_have_a_dark_or_weak_lowest_exciton_with_no_bright_line_within_0.4_eV_(counted_as_no_if_its_brightness_isn't_calculated)": false}, "notes_on_the_results": {"notes": ["Band gap by G₀W₀: 5.09 eV, indirect, from Γ to the zone-boundary point k = (0, 0, 0.5). The least direct gap is 5.11 eV, at Γ. Other k-points, in another valley or along a flat band, lie so near an edge in energy that whether the gap is direct is too close to tell. Taken at face value, the valence band is about as high at a point near k = (0.4, 0.42, −0.23) as at Γ, and the conduction band is 0.01 eV higher at the zone-boundary point k = (0.5, 0, −0.5) than at the zone-boundary point k = (0, 0, 0.5). Here k is in the reciprocal axes of the conventional cell.", "On r²SCAN's bands, all moved by one shift, the equation binds the lowest singlet exciton by 1.25 eV below the least direct gap, with an electronic permittivity of 3.90 in the random-phase approximation, after numerical corrections to the 1.11 and 1.11 eV that meshes of 30 and 48 k-points give. On G₀W₀'s own levels, by a run on a coarse mesh, that becomes 1.16 eV.", "The lowest singlet is dark, with an oscillator strength under 0.0001 per nm³. It sets the optical gap all the same, since it can still absorb a little, by itself or with a phonon. The first bright line lies about 352 meV above it.", "Optical gap: 3.93 eV, with a numerical error of about 0.26 eV. That error's share from the basis isn't measured for this crystal, but is taken as 40% of G₀W₀'s correction for it, and at least 0.25 eV. The binding energy is taken off the band gap, which lies a little under the least direct one.", "The compact d levels of Ti converge very slowly with the basis in GW, so where they form a band edge, the gap rests on the DFT code's correction for that basis, and may be off by a few tenths of an eV. But its accuracy isn't established for Ti, where the error may be larger."], "on_the_method": {"caveats": ["The compact d levels of Ti converge very slowly with the basis in GW, so where they form a band edge, the gap rests on the DFT code's correction for that basis, and may be off by a few tenths of an eV. But its accuracy isn't established for Ti, where the error may be larger."], "uncertainty_of_the_calculation": {"optical gap": "0.26 eV"}}}, "run_times": {"this_calculation": ["G₀W₀@r²SCAN quasiparticle energies with their ground state, 2 runs (24 atoms, 753 bands, 100 eV screening cutoff): 6.2 min (12 k-points) and 6.3 min (18 k-points) on 16 vCPUs (AMD EPYC).", "G₀W₀@r²SCAN quasiparticle energies with their ground state (24 atoms, 48 k-points, 753 bands, 100 eV screening cutoff): 21 min on 60 vCPUs (AMD EPYC).", "r²SCAN single point with band energies, 2 runs (24 atoms, 36 k-points): 9 s (bands at 9 k-points) and 19 s (bands at 14 k-points) on 4 vCPUs.", "r²SCAN single point with band energies, 2 runs (24 atoms, 150 k-points): 11 s (bands at 18 k-points) and 16 s (bands at 53 k-points) on 16 vCPUs (AMD EPYC).", "G₀W₀@r²SCAN quasiparticle energies without the basis correction, with their ground state (24 atoms, 48 k-points, 753 bands, 100 eV screening cutoff): 5.9 min on 16 vCPUs (Intel Xeon).", "G₀W₀@r²SCAN quasiparticle energies with the basis correction, with their ground state (24 atoms, 48 k-points, 533 bands, 100 eV screening cutoff): 5.8 min on 16 vCPUs (Intel Xeon).", "r²SCAN DFPT permittivity and Born charges with their ground state (24 atoms, 48 k-points): 3.7 min on 16 vCPUs (Intel Xeon).", "BSE@r²SCAN singlet and triplet excitons with their ground state and RPA screening, 4 runs (24 atoms): from 56 s (30 k-points, 27 valence and 12 conduction bands, 232 empty bands in the screening, 50 eV screening cutoff) to 8.1 min (30 k-points, 36 valence and 29 conduction bands, 759 empty bands in the screening, 110 eV screening cutoff) on 16 vCPUs, summing to 13 min.", "BSE@G₀W₀@r²SCAN singlet exciton with its quasiparticle energies and ground state (24 atoms, 30 k-points, 27 valence and 12 conduction bands, 657 empty bands in the screening, 100 eV screening cutoff): 12 min on 16 vCPUs (AMD EPYC).", "Together these used 36 vCPU-hours."]}}